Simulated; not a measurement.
{"formula": "CaMgP2Se6", "space_group": "R3", "property": "second-order optical susceptibility", "method": {"name": "r²SCAN perturbation theory to third order, for the electrons at low frequency with the ions held, on the structure from r²SCAN+rVV10", "program": "The DFT code, with our own scripts for the figures over directions", "known_error": "In our tests on 17 crystals with gaps over 1.5 eV in r²SCAN, a main entry was typically 15% from the one measured with infrared light and at worst 3 times it, in NaNO₂, and small entries were far rougher."}, "notes": ["The response has local fields but no excitons, and keeps r²SCAN's own gap, which is about 2.7 eV on its k-mesh, though a mesh can miss the band edges.", "d is half of χ⁽²⁾, in Voigt's notation with x along a and z along c. Symmetry, and Kleinman's at low frequency, gives the entries that aren't listed, and all change sign in the inverted crystal.", "A powder's d is Kurtz and Perry's root mean square over orientations, which ignores phase matching. The largest d is a size, without its sign.", "The remaining notes are on the crystal's structure and ground state.", "The gap in r²SCAN+rVV10 is typically 20 to 30% too narrow, by our tests."], "structure": {"cell": {"a": 6.579, "c": 20.338}, "sites": [["Ca", "3a", 0, 0, 0], ["Mg", "3a", 0, 0, 0.3408], ["P", "3a", 0, 0, 0.615], ["P", "3a", 0, 0, 0.7251], ["Se", "9b", 0.0044, 0.6327, 0.9175], ["Se", "9b", 0.0228, 0.3397, 0.4236]], "relaxed_in": "r²SCAN+rVV10", "starting_structure": "a calculated one from the Materials Project"}, "values": {"powder_d_pm_per_V": 10.3, "largest_d_with_pump_and_harmonic_polarised_alike_pm_per_V": 14.7, "light_polarised_for_that_d": "at θ = 90° from z and φ = −26° from x", "d_pm_per_V": {"d22": -14.4, "d33": 3.82, "d11": -2.79, "d31": -0.09}, "refractive_indices_for_light_polarised": {"across c": 2.51, "along c": 2.137}, "miller_ratio_pm_per_V": 0.097}, "ground_state": {"method": "r²SCAN+rVV10", "program": "dft", "energy_above_hull_meV_per_atom": 28, "magnetic_order": "none"}, "notes_on_the_results": {"notes": ["Miller's ratio is the powder's d over the cube of the mean linear susceptibility. The run bounds its own numerical error at 0.03 pm/V in an entry of d."]}, "run_times": {"this_property": ["r²SCAN DFPT Raman tensors and χ⁽²⁾ with their ground state (10 atoms, 4×4×4 k-mesh, further k-points of its own for the field's response): 3.8 min on 16 vCPUs (Intel Xeon)."]}}